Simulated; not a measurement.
{"formula": "LiFePO4", "space_group": "Pnma", "property": "an insulator's band gap by Slater's half-occupation idea, a semilocal stand-in for GW", "method": {"name": "the DFT-1/2 method, starting from the crystal as relaxed in r²SCAN+U (U = 2.5 eV on Fe)", "program": "VASP 6.6.1; Quantum ESPRESSO 7.5 for the free atoms' tabulated potentials", "run_in": "PBEsol-1/2", "in_general": "Ferreira, Marques and Teles's method (2008) adds to PBEsol the change in an atom's potential on losing half an electron, cut off to give the widest gap. It is self-consistent, without spin–orbit coupling. Quantum ESPRESSO's atomic code gives that change in the potential, and VASP the levels. Our own scripts trim the change, add it to the PAW data, choose the shells and radii, and find the band edges."}, "caution": "Some of these results are doubtful; see the notes after them.", "values": {"band_gap_in_PBEsol-1/2_in_eV": null, "excess_of_the_least_direct_gap_over_the_band_gap_in_PBEsol-1/2_in_eV": null}, "structure": {"cell": {"a": 10.317, "b": 6.009, "c": 4.688}, "sites": [["Li", "4a", 0, 0, 0], ["Fe", "4c", 0.2186, 0.25, 0.4716], ["P", "4c", 0.4063, 0.25, 0.9169], ["O", "4c", 0.044, 0.25, 0.7102], ["O", "4c", 0.4051, 0.25, 0.2419], ["O", "8d", 0.1651, 0.5462, 0.2843]], "relaxed_in": "r²SCAN+U (U = 2.5 eV on Fe)", "starting_structure": "a measured one from the Crystallography Open Database"}, "notes_on_the_results": {"notes": ["Band gap in PBEsol-1/2, by VASP, on the structure and in the magnetic order that r²SCAN+U gave: no value, since correcting Fe 3d doesn't widen PBEsol's gap of 0.32 eV. It began from free atoms with the ground state's moments, so a shell that has a choice of orbitals may have filled others than the ground state's.", "In plain PBEsol, the valence top's projection on the atoms' orbitals is 95% Fe d.", "The radius was scanned on a coarser k-mesh, where plain PBEsol gives a gap of 0.32 eV. With Fe 3d's potential cut off at 0.66, 0.77 and 0.90 Å, the gap is 0.31, 0.31 and 0.30 eV, so it was left out.", "The method is poor for magnets. In our tests the gaps of Fe₂O₃, MnO and NiO lay 0.6, 1.6 and 3.3 eV under the measured ones, Cr₂O₃'s wasn't widened, and CoO's and EuO's stayed closed. Both spins have the same correction here, but Doumont, Tran and Blaha (2019) did little better on the first five with one that depends on the spin.", "Band gap in r²SCAN+U itself, by our DFT code in the ground state: 3.43 eV, indirect, from the zone-boundary point k = (0, 0.5, 0.5) to Γ. Here k is in the reciprocal axes of the conventional cell.", "Moments within atomic spheres in PBEsol-1/2: Fe 3.30 μB (r²SCAN+U has 3.46)."], "on_the_method": {"caveats": ["The method is poor for magnets. In our tests the gaps of Fe₂O₃, MnO and NiO lay 0.6, 1.6 and 3.3 eV under the measured ones, Cr₂O₃'s wasn't widened, and CoO's and EuO's stayed closed. Both spins have the same correction here, but Doumont, Tran and Blaha (2019) did little better on the first five with one that depends on the spin."]}}, "run_times": {"this_calculation": ["VASP, PBEsol-1/2 ground state and band-edge search, with the coarser runs that choose the correction (28 atoms, 36 k-points, spin-polarised): 32 min on 16 vCPUs (Intel Xeon)."]}}